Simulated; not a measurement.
{"formula": "MnFe2Al3", "space_group": "Pmmm", "property": "magnetic ground state among collinear orders", "method": {"name": "r²SCAN", "program": "dft", "known_error": "On metals of V to Ni other than oxides and halides in our tests, it told rightly whether a magnet has a net moment or is an antiferromagnet in 82 of 96, made strong magnets' net moments 14% too large on average, and gave moments to 13 of 22 that have no magnetic order. Its competing phases and elements may have used any of our builds. Put on one zero, their energies agreed within 0.13 meV per atom in nine of ten, but about one magnetic run in fifty ended in another state."}, "notes": ["The moments are spins alone, and a site's is that within a sphere whose radius is about 0.4 of its atom's shortest bond.", "r²SCAN puts the magnetic metals Cr, Fe and Co too low in energy beside many of their compounds, so one that has been made can seem unstable, most of all where that element is among its competing phases.", "Plain r²SCAN's moments in the antiferromagnetic metals that we tested were about right where the measured ones are large, but 1 to 2 μB too high where those are about 2 μB or less. Plain r²SCAN also gives moments, small or large, to many metals that have no magnetic order."], "caution": "Some of these results are doubtful; see the notes after them.", "structure": {"cell": {"a": 2.679, "b": 3.67, "c": 8.021}, "sites": [["Mn", "1a", 0, 0, 0], ["Fe", "2q", 0, 0, 0.3359], ["Al", "1h", 0.5, 0.5, 0.5], ["Al", "2t", 0.5, 0.5, 0.1697]], "relaxed_in": "r²SCAN", "starting_structure": "a calculated one from the Alexandria database"}, "values": {"magnetic_order": "antiferromagnetic", "kind_of_order_is_decided_in_this_method": true, "net_moment_μB_per_formula_unit": 0.0, "site_moments_μB": {"Mn": [3.07, -3.07], "Fe": [2.52, -2.52]}, "list_of_orders": [{"order": "the ground state's order (spins opposed in none of the Fe–Fe pairs at 2.63 Å, none of the Mn–Mn pairs at 2.68 Å and all at 3.67 Å)", "energy_meV_per_magnetic_atom": -72}, {"order": "spins opposed in all of the Fe–Fe pairs at 2.63 Å, none of the Mn–Mn pairs at 2.68 Å and all at 3.67 Å", "energy_meV_per_magnetic_atom": -10.2}, {"order": "parallel spins", "energy_meV_per_magnetic_atom": 0}, {"order": "Fe opposed to Mn", "energy_meV_per_magnetic_atom": 130}]}, "ground_state": {"method": "r²SCAN", "program": "dft", "energy_above_hull_meV_per_atom": 2}, "notes_on_the_results": {"notes": ["By their coarse meshes of k-points, the list's energies can be several meV off.", "The crystal's relaxation began in space group P4/mmm with 6 atoms in the primitive cell, and didn't keep that symmetry.", "Spins are parallel out to 2.69 Å, and opposed in all of the Fe–Fe pairs at 3.67 Å and in all of the Mn–Mn pairs at 3.67 Å. The spins form alternating (010) layers, 3.7 Å apart. In the usual tetragonal axes of the undistorted crystal, they are (100) layers.", "This is the lowest state found from 39 collinear starts. The list's distances and energies, per Mn or Fe atom, are from rougher runs with fewer k-points, on one structure close to the final one. With the two compared states relaxed and with the full k-points, this state lies 70 meV per Mn or Fe atom below parallel spins. The list leaves out further states."]}}